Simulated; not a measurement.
{"formula": "Hf2RhCu3", "space_group": "P4mm", "property": "optical response and colour of a metal", "method": {"name": "r²SCAN", "program": "dft", "known_error": "In our tests on 21 metals, its reflectance near 633 nm missed the measured one by 4 percentage points in the median, but by 19 to 28 in copper, TiN and AuAl₂, and in an earlier test by 38 in VN."}, "notes": ["The spectrum is that of independent particles, without local fields or spin–orbit coupling. The free electrons' damping isn't calculated, but taken as 0.1 eV. The transitions between bands are smeared by 0.1 eV, and their lifetimes, which would smooth peaks and dips, are left out.", "A reflectance is a flat surface's at normal incidence, and the colour is that of its mirror reflection in daylight. They and ε are means over polarisations. The film is free-standing and has that mean ε, and the sunlight is AM1.5G. The sphere is far smaller than the wavelength, and a value for a range is a mean over photon energy. The dip is the lowest clear local minimum from 390 to 750 nm, and its place is only rough.", "r²SCAN puts the filled d bands of Cu too high, so any transitions from them begin too low, in a true metal by some tenths of an eV.", "The lowest plasmon is taken as the first energy at which ε₁ rises through zero with an ε₂ under 2, or under 5 if that zero is sharp. The strongest peak of energy loss can lie far higher. Over 8 eV ε₁ often grazes zero, so the plasmon can be many eV wide, and another zero could have counted. Its energy hasn't been tested against measurement."], "values": {"unscreened_plasma_energy_of_free_electrons_eV": 3.1, "least_unscreened_plasma_energy_over_polarisations_eV": 1.34, "polarisation_of_plasmon_and_onset": "across c", "lowest_plasmon_eV": 12.43, "interband_onset_eV": null, "reflectance_percent": {"450 nm": 50, "550 nm": 44, "633 nm": 46, "650 nm": 45}, "permittivity_at_633_nm": {"ε1": 12, "ε2": 17}, "dip_in_reflectance": {"wavelength_nm": 720, "reflectance_percent": 42}, "interband_ε2": {"0.5 eV": 44, "0.75 eV": 35, "1 eV": 21, "1.25 eV": 17, "1.5 eV": 16, "2 eV": 17, "3 eV": 19, "5 eV": 12}, "colour_CIELAB": {"L*": 73, "a*": 3, "b*": -4, "C*": 6}, "sunlight_absorbed_by_an_opaque_piece_percent": 51, "daylight_through_a_10_nm_film_percent": 26, "width_of_hyperbolic_range_eV": 0.0, "absorption_of_a_small_sphere_in_water_um2_per_um3": {"400 to 700 nm": 9.7, "700 to 1350 nm": 6.2}, "mean_interband_ε2_from_800_to_2500_nm": 26}, "structure": {"cell": {"a": 3.323, "c": 8.265}, "sites": [["Hf", "1a", 0, 0, 0], ["Hf", "1b", 0.5, 0.5, 0.4973], ["Rh", "1a", 0, 0, 0.333], ["Cu", "1a", 0, 0, 0.6787], ["Cu", "1b", 0.5, 0.5, 0.1615], ["Cu", "1b", 0.5, 0.5, 0.8283]], "relaxed_in": "r²SCAN", "starting_structure": "a calculated one from the Open Quantum Materials Database"}, "ground_state": {"method": "r²SCAN", "program": "dft", "energy_above_hull_meV_per_atom": 62, "magnetic_order": "none"}, "notes_on_the_results": {"notes": ["The free electrons' plasma energy is 3.10 eV (3.7 across c and 1.3 along c). The plasmon is given for light polarised across c, where the crystal conducts best. That polarisation's ε₁ first rises through zero at 1.07 eV, but with an ε₂ of 17 that is too damped to count as a plasmon. The lowest zero that is sharp, or has little loss, is the plasmon at 12.43 eV.", "Up to 8 eV, the mean ε₂ of the transitions between bands has local peaks of 45 at 0.5 eV and 21 at 2.8 eV. For light polarised across c, the ε₂ of the transitions between bands is already over 1 at 0.3 eV, the lowest energy that is looked at, so no onset is given. A clear window, in which it stays under 1 just above the plasmon, is looked for only where the plasmon lies under 5 eV.", "Between 0.5 and 5 eV, a small sphere of it in water absorbs with its most prominent peak at 1.56 eV, where its cross-section for each volume is 7.5 μm² per μm³ and ε is 6.1 + 14i for the polarisation that absorbs most. By 5 eV that cross-section has risen further, to 46. The sphere's plasmon needs ε₁ near −3.5 and a small ε₂.", "From 0.3 eV, the lowest energy that is looked at, to 1.06 eV, ε₁ is negative for one polarisation and positive for another, and that is the widest of several such stretches. But to count as hyperbolic it has to be larger in size than ε₂ in both, and no such range is 0.05 eV wide. Within that stretch it comes nearest at 0.30 eV, where ε is −77 + 83i across c and 44 + 42i along c."]}, "run_times": {"this_property": ["r²SCAN single point with independent-particle optics (6 atoms, 648 k-points, 324-point k-mesh for the optics, 108 bands, k·p interpolation between the k-points): 63 s on 4 vCPUs (AMD EPYC)."]}}